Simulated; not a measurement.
{"formula": "Pb3Se2I2", "space_group": "C2/m", "property": "band gap", "method": {"name": "HSE06, without phonons or spin–orbit coupling, but for the values that name the coupling", "program": "dft", "known_error": "In our tests on ten halides of Tl or Pb, HSE06 without spin–orbit coupling missed the measured gap by 0.3 eV on average, either way."}, "notes": ["HSE06's band edges were sought on its k-mesh, at points where the ground state's bands lie at or near their edges, and where its own levels pointed to a narrower gap. So a place that symmetry doesn't fix is usually taken from those bands, and is only rough.", "The change that spin–orbit coupling makes to the gap is from HSE06 made self-consistent with it.", "In our tests on five halides of Tl or Pb, HSE06's gap with the coupling was 0.4 to 1.0 eV narrower than the measured one.", "Coordinates of k are in the reciprocal axes of the conventional cell."], "values": {"band_gap_eV": 1.72, "gap_type": "direct", "valence_top_at": "near k = (0.83, 0, 0.1)", "conduction_bottom_at": "near k = (0.83, 0, 0.1)", "least_direct_gap_eV": 1.72, "band_gap_with_spin_orbit_eV": 1.08, "gap_type_with_spin_orbit": "indirect, but nearly direct", "least_direct_gap_with_spin_orbit_eV": 1.1}, "structure": {"cell": {"a": 14.441, "b": 4.365, "c": 8.04, "beta": 98.47}, "sites": [["Pb", "2a", 0, 0, 0], ["Pb", "4i", 0.245, 0, 0.7765], ["Se", "4i", 0.3691, 0, 0.0952], ["I", "4i", 0.1147, 0, 0.376]], "relaxed_in": "r²SCAN+rVV10", "starting_structure": "a calculated one from the Alexandria database"}, "ground_state": {"method": "r²SCAN+rVV10", "program": "dft", "energy_above_hull_meV_per_atom": 26, "band_gap_eV": 1.49, "band_gap_with_spin_orbit_eV": 0.87, "magnetic_order": "none"}, "run_times": {"this_property": ["HSE06 single point with band energies, 2 runs (7 atoms): 12 s (16 k-points, bands at 3 k-points) and 34 s (72 k-points, bands at 8 k-points) on 16 vCPUs (Intel Xeon).", "HSE06+SOC single point with band energies (7 atoms, 16 k-points, bands at 3 k-points): 2.9 min on 16 vCPUs (Intel Xeon).", "Together these used 58 vCPU-minutes."]}}